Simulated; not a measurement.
{"series": "the step X–Y + H₂ → X–H + H–Y (X and Y are the bond's own atoms), at the bonds of one interface in a stack of amorphous Al₂O₃ on amorphous InGa₃Zn₂O₈, at interface 1, amorphous InGa₃Zn₂O₈ under amorphous Al₂O₃", "what_changes": "the bond", "about": "These values are gathered from the members' own records, and the series may have further members that aren't given here. A pair of members is compared in the methods that have both. The methods disagree on it if two put it in opposite orders, each by more than any stated margin, and it's otherwise too close to tell if one is within that margin. Signs are counted likewise. A percentage is null where the mean size is within the margin. Agreement between methods doesn't show that they're right.", "quantities": [{"quantity": "the barrier from the start, in eV", "methods_and_checks": ["Plane-wave PAW DFT, with waves that fade out about a cutoff of 510 eV and end at 561, the one k-point (¼, ¼, ¼) and 0.01 eV of Gaussian smearing. A learned potential proposed each route, and r²SCAN and HSE06 each relaxed its ends and its elastic band, unless a member's note says otherwise. The other hybrids are single points on HSE06's path, and the other functionals on r²SCAN's. Each member has its own lowest route, so the partner atoms can differ, as well as what the series changes. A route has a start and an end. Each is this route's own local minimum, with the reactants or the products side by side, and their lowest form can lie well under it. Against 10 measured activation energies of H₂'s reaction with dangling bonds and of the H's loss, with zero-point terms, HSE06 was 0.35 eV off on average (16% of their size). That missed our marks, but beat predicting no change between like cases. The others' mean misses were: HISS 0.36 eV (17%), r²SCAN 0.39 eV (18%). At the Si and Ge of a channel, its barriers counted from H₂ in the gas were on average 0.33 eV too low (21%), and its energies to free an H atom 0.48 eV too high (18%). Some of the measured barriers count from H₂ dissolved in the oxide, which could move that first error by 0.1 eV (6%) either way. Those are all in Si, SiGe, SiC or SiO₂, and no other material's, passivant's or step's energy was checked."], "members": [{"member": "one of the stack's own Al–O bonds, at Al172–O229, 1.9 Å into the amorphous Al₂O₃ from interface 1, amorphous InGa₃Zn₂O₈ under amorphous Al₂O₃", "note": "In r²SCAN the step between the relaxed ends differs from its name, as H271–H272 is bonded at both ends. In r²SCAN the end lies under 0.03 eV below the top, and so is hardly a minimum. The two paths differ in whether O82–Al149, H271–H272, O61–Al164, O82–Al176, Al167–O200 and Al168–O250 change, so some of the functionals' spread may come from that.", "HSE06": 0.84, "HISS": 0.9, "r²SCAN": 0.87, "r²SCAN+rVV10": 0.87, "RPBE": 0.92}, {"member": "one of the stack's own Zn–O bonds, at Zn59–O84, 1.6 Å into the amorphous InGa₃Zn₂O₈ from interface 1, amorphous InGa₃Zn₂O₈ under amorphous Al₂O₃", "note": "The two paths differ in whether Al150–O236 changes, so some of the functionals' spread may come from that.", "HSE06": 0.47, "HISS": 0.49, "r²SCAN": 0.46, "r²SCAN+rVV10": 0.46, "RPBE": 0.41}], "agreement": {"margin": 0.05, "all methods": {"on_each_member's_sign": {"agree": 2, "disagree": 0}, "on_each_pair's_order": {"agree": 1, "disagree": 0}}, "HISS against HSE06": {"on_each_member's_sign": {"agree": 2, "disagree": 0}, "on_each_pair's_order": {"agree": 1, "disagree": 0}, "mean_difference": 0.04, "mean_absolute_difference_as_percent_of_the_mean_size": 6.1, "mean_absolute_difference_in_changes_between_members_as_percent_of_their_mean_size": 10.8}, "r²SCAN against HSE06": {"on_each_member's_sign": {"agree": 2, "disagree": 0}, "on_each_pair's_order": {"agree": 1, "disagree": 0}, "mean_difference": 0.01, "mean_absolute_difference_as_percent_of_the_mean_size": 3.1, "mean_absolute_difference_in_changes_between_members_as_percent_of_their_mean_size": 10.8}, "r²SCAN+rVV10 against HSE06": {"on_each_member's_sign": {"agree": 2, "disagree": 0}, "on_each_pair's_order": {"agree": 1, "disagree": 0}, "mean_difference": 0.01, "mean_absolute_difference_as_percent_of_the_mean_size": 3.1, "mean_absolute_difference_in_changes_between_members_as_percent_of_their_mean_size": 10.8}, "RPBE against HSE06": {"on_each_member's_sign": {"agree": 2, "disagree": 0}, "on_each_pair's_order": {"agree": 1, "disagree": 0}, "mean_difference": 0.01, "mean_absolute_difference_as_percent_of_the_mean_size": 10.7, "mean_absolute_difference_in_changes_between_members_as_percent_of_their_mean_size": 37.8}}}, {"quantity": "the reverse barrier, in eV", "methods_and_checks": ["Plane-wave PAW DFT, with waves that fade out about a cutoff of 510 eV and end at 561, the one k-point (¼, ¼, ¼) and 0.01 eV of Gaussian smearing. A learned potential proposed each route, and r²SCAN and HSE06 each relaxed its ends and its elastic band, unless a member's note says otherwise. The other hybrids are single points on HSE06's path, and the other functionals on r²SCAN's. Each member has its own lowest route, so the partner atoms can differ, as well as what the series changes. A route has a start and an end. Each is this route's own local minimum, with the reactants or the products side by side, and their lowest form can lie well under it. Against 10 measured activation energies of H₂'s reaction with dangling bonds and of the H's loss, with zero-point terms, HSE06 was 0.35 eV off on average (16% of their size). That missed our marks, but beat predicting no change between like cases. The others' mean misses were: HISS 0.36 eV (17%), r²SCAN 0.39 eV (18%). At the Si and Ge of a channel, its barriers counted from H₂ in the gas were on average 0.33 eV too low (21%), and its energies to free an H atom 0.48 eV too high (18%). Some of the measured barriers count from H₂ dissolved in the oxide, which could move that first error by 0.1 eV (6%) either way. Those are all in Si, SiGe, SiC or SiO₂, and no other material's, passivant's or step's energy was checked."], "members": [{"member": "one of the stack's own Al–O bonds, at Al172–O229, 1.9 Å into the amorphous Al₂O₃ from interface 1, amorphous InGa₃Zn₂O₈ under amorphous Al₂O₃", "note": "In r²SCAN the step between the relaxed ends differs from its name, as H271–H272 is bonded at both ends. In r²SCAN the end lies under 0.03 eV below the top, and so is hardly a minimum. The two paths differ in whether O82–Al149, H271–H272, O61–Al164, O82–Al176, Al167–O200 and Al168–O250 change, so some of the functionals' spread may come from that.", "HSE06": 0.12, "HISS": 0.13, "r²SCAN": 0.03, "r²SCAN+rVV10": 0.02, "RPBE": 0.02}, {"member": "one of the stack's own Zn–O bonds, at Zn59–O84, 1.6 Å into the amorphous InGa₃Zn₂O₈ from interface 1, amorphous InGa₃Zn₂O₈ under amorphous Al₂O₃", "note": "The two paths differ in whether Al150–O236 changes, so some of the functionals' spread may come from that.", "HSE06": 0.3, "HISS": 0.33, "r²SCAN": 0.23, "r²SCAN+rVV10": 0.23, "RPBE": 0.13}], "agreement": {"margin": 0.05, "all methods": {"on_each_member's_sign": {"agree": 1, "disagree": 0, "too_close_to_tell": 1}, "on_each_pair's_order": {"agree": 1, "disagree": 0}}, "HISS against HSE06": {"on_each_member's_sign": {"agree": 2, "disagree": 0}, "on_each_pair's_order": {"agree": 1, "disagree": 0}, "mean_difference": 0.02, "mean_absolute_difference_as_percent_of_the_mean_size": 9.5, "mean_absolute_difference_in_changes_between_members_as_percent_of_their_mean_size": 11.1}, "r²SCAN against HSE06": {"on_each_member's_sign": {"agree": 1, "disagree": 0, "too_close_to_tell": 1}, "on_each_pair's_order": {"agree": 1, "disagree": 0}, "mean_difference": -0.08, "mean_absolute_difference_as_percent_of_the_mean_size": 38.1, "mean_absolute_difference_in_changes_between_members_as_percent_of_their_mean_size": 11.1}, "r²SCAN+rVV10 against HSE06": {"on_each_member's_sign": {"agree": 1, "disagree": 0, "too_close_to_tell": 1}, "on_each_pair's_order": {"agree": 1, "disagree": 0}, "mean_difference": -0.085, "mean_absolute_difference_as_percent_of_the_mean_size": 40.5, "mean_absolute_difference_in_changes_between_members_as_percent_of_their_mean_size": 16.7}, "RPBE against HSE06": {"on_each_member's_sign": {"agree": 1, "disagree": 0, "too_close_to_tell": 1}, "on_each_pair's_order": {"agree": 1, "disagree": 0}, "mean_difference": -0.135, "mean_absolute_difference_as_percent_of_the_mean_size": 64.3, "mean_absolute_difference_in_changes_between_members_as_percent_of_their_mean_size": 38.9}}}, {"quantity": "the reaction energy, in eV", "methods_and_checks": ["Plane-wave PAW DFT, with waves that fade out about a cutoff of 510 eV and end at 561, the one k-point (¼, ¼, ¼) and 0.01 eV of Gaussian smearing. A learned potential proposed each route, and r²SCAN and HSE06 each relaxed its ends and its elastic band, unless a member's note says otherwise. The other hybrids are single points on HSE06's path, and the other functionals on r²SCAN's. Each member has its own lowest route, so the partner atoms can differ, as well as what the series changes. A route has a start and an end. Each is this route's own local minimum, with the reactants or the products side by side, and their lowest form can lie well under it. Against 10 measured activation energies of H₂'s reaction with dangling bonds and of the H's loss, with zero-point terms, HSE06 was 0.35 eV off on average (16% of their size). That missed our marks, but beat predicting no change between like cases. The others' mean misses were: HISS 0.36 eV (17%), r²SCAN 0.39 eV (18%). At the Si and Ge of a channel, its barriers counted from H₂ in the gas were on average 0.33 eV too low (21%), and its energies to free an H atom 0.48 eV too high (18%). Some of the measured barriers count from H₂ dissolved in the oxide, which could move that first error by 0.1 eV (6%) either way. Those are all in Si, SiGe, SiC or SiO₂, and no other material's, passivant's or step's energy was checked."], "members": [{"member": "one of the stack's own Al–O bonds, at Al172–O229, 1.9 Å into the amorphous Al₂O₃ from interface 1, amorphous InGa₃Zn₂O₈ under amorphous Al₂O₃", "note": "In r²SCAN the step between the relaxed ends differs from its name, as H271–H272 is bonded at both ends. In r²SCAN the end lies under 0.03 eV below the top, and so is hardly a minimum. The two paths differ in whether O82–Al149, H271–H272, O61–Al164, O82–Al176, Al167–O200 and Al168–O250 change, so some of the functionals' spread may come from that.", "HSE06": 0.73, "HISS": 0.77, "r²SCAN": 0.84, "r²SCAN+rVV10": 0.85, "RPBE": 0.9}, {"member": "one of the stack's own Zn–O bonds, at Zn59–O84, 1.6 Å into the amorphous InGa₃Zn₂O₈ from interface 1, amorphous InGa₃Zn₂O₈ under amorphous Al₂O₃", "note": "The two paths differ in whether Al150–O236 changes, so some of the functionals' spread may come from that.", "HSE06": 0.17, "HISS": 0.16, "r²SCAN": 0.23, "r²SCAN+rVV10": 0.23, "RPBE": 0.28}], "agreement": {"margin": 0.05, "all methods": {"on_each_member's_sign": {"agree": 2, "disagree": 0}, "on_each_pair's_order": {"agree": 1, "disagree": 0}}, "HISS against HSE06": {"on_each_member's_sign": {"agree": 2, "disagree": 0}, "on_each_pair's_order": {"agree": 1, "disagree": 0}, "mean_difference": 0.015, "mean_absolute_difference_as_percent_of_the_mean_size": 5.6, "mean_absolute_difference_in_changes_between_members_as_percent_of_their_mean_size": 8.9}, "r²SCAN against HSE06": {"on_each_member's_sign": {"agree": 2, "disagree": 0}, "on_each_pair's_order": {"agree": 1, "disagree": 0}, "mean_difference": 0.085, "mean_absolute_difference_as_percent_of_the_mean_size": 18.9, "mean_absolute_difference_in_changes_between_members_as_percent_of_their_mean_size": 8.9}, "r²SCAN+rVV10 against HSE06": {"on_each_member's_sign": {"agree": 2, "disagree": 0}, "on_each_pair's_order": {"agree": 1, "disagree": 0}, "mean_difference": 0.09, "mean_absolute_difference_as_percent_of_the_mean_size": 20.0, "mean_absolute_difference_in_changes_between_members_as_percent_of_their_mean_size": 10.7}, "RPBE against HSE06": {"on_each_member's_sign": {"agree": 2, "disagree": 0}, "on_each_pair's_order": {"agree": 1, "disagree": 0}, "mean_difference": 0.14, "mean_absolute_difference_as_percent_of_the_mean_size": 31.1, "mean_absolute_difference_in_changes_between_members_as_percent_of_their_mean_size": 10.7}}}, {"quantity": "the top's height over the separated reactants, with the site neutral, any molecule in the gas and any carrier at the band edge of amorphous InGa₃Zn₂O₈, in eV", "methods_and_checks": ["Plane-wave PAW DFT, with waves that fade out about a cutoff of 510 eV and end at 561, the one k-point (¼, ¼, ¼) and 0.01 eV of Gaussian smearing. A learned potential proposed each route, and r²SCAN and HSE06 each relaxed its ends and its elastic band, unless a member's note says otherwise. The other hybrids are single points on HSE06's path, and the other functionals on r²SCAN's. Each member has its own lowest route, so the partner atoms can differ, as well as what the series changes. A route has a start and an end. Each is this route's own local minimum, with the reactants or the products side by side, and their lowest form can lie well under it. Against 10 measured activation energies of H₂'s reaction with dangling bonds and of the H's loss, with zero-point terms, HSE06 was 0.35 eV off on average (16% of their size). That missed our marks, but beat predicting no change between like cases. The others' mean misses were: HISS 0.36 eV (17%), r²SCAN 0.39 eV (18%). At the Si and Ge of a channel, its barriers counted from H₂ in the gas were on average 0.33 eV too low (21%), and its energies to free an H atom 0.48 eV too high (18%). Some of the measured barriers count from H₂ dissolved in the oxide, which could move that first error by 0.1 eV (6%) either way. Those are all in Si, SiGe, SiC or SiO₂, and no other material's, passivant's or step's energy was checked."], "members": [{"member": "one of the stack's own Al–O bonds, at Al172–O229, 1.9 Å into the amorphous Al₂O₃ from interface 1, amorphous InGa₃Zn₂O₈ under amorphous Al₂O₃", "note": "In r²SCAN the step between the relaxed ends differs from its name, as H271–H272 is bonded at both ends. In r²SCAN the end lies under 0.03 eV below the top, and so is hardly a minimum. The two paths differ in whether O82–Al149, H271–H272, O61–Al164, O82–Al176, Al167–O200 and Al168–O250 change, so some of the functionals' spread may come from that.", "HSE06": 2.55, "HISS": 2.59, "r²SCAN": 2.52, "r²SCAN+rVV10": 2.41, "RPBE": 2.99}, {"member": "one of the stack's own Zn–O bonds, at Zn59–O84, 1.6 Å into the amorphous InGa₃Zn₂O₈ from interface 1, amorphous InGa₃Zn₂O₈ under amorphous Al₂O₃", "note": "The two paths differ in whether Al150–O236 changes, so some of the functionals' spread may come from that.", "HSE06": 1.4, "HISS": 1.39, "r²SCAN": 1.3, "r²SCAN+rVV10": 1.18, "RPBE": 1.65}], "agreement": {"margin": 0.05, "all methods": {"on_each_member's_sign": {"agree": 2, "disagree": 0}, "on_each_pair's_order": {"agree": 1, "disagree": 0}}, "HISS against HSE06": {"on_each_member's_sign": {"agree": 2, "disagree": 0}, "on_each_pair's_order": {"agree": 1, "disagree": 0}, "mean_difference": 0.015, "mean_absolute_difference_as_percent_of_the_mean_size": 1.3, "mean_absolute_difference_in_changes_between_members_as_percent_of_their_mean_size": 4.3}, "r²SCAN against HSE06": {"on_each_member's_sign": {"agree": 2, "disagree": 0}, "on_each_pair's_order": {"agree": 1, "disagree": 0}, "mean_difference": -0.065, "mean_absolute_difference_as_percent_of_the_mean_size": 3.3, "mean_absolute_difference_in_changes_between_members_as_percent_of_their_mean_size": 6.1}, "r²SCAN+rVV10 against HSE06": {"on_each_member's_sign": {"agree": 2, "disagree": 0}, "on_each_pair's_order": {"agree": 1, "disagree": 0}, "mean_difference": -0.18, "mean_absolute_difference_as_percent_of_the_mean_size": 9.1, "mean_absolute_difference_in_changes_between_members_as_percent_of_their_mean_size": 7.0}, "RPBE against HSE06": {"on_each_member's_sign": {"agree": 2, "disagree": 0}, "on_each_pair's_order": {"agree": 1, "disagree": 0}, "mean_difference": 0.345, "mean_absolute_difference_as_percent_of_the_mean_size": 17.5, "mean_absolute_difference_in_changes_between_members_as_percent_of_their_mean_size": 16.5}}}]}